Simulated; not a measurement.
{"formula": "Mn(NH3)2I2", "space_group": "C2/m", "property": "magnetocrystalline anisotropy and orbital moments", "method": {"name": "r²SCAN with spin–orbit coupling, in the projected form, by second variation", "program": "dft", "known_error": "On insulators with first-row d³ or high-spin d⁵ ions in our tests, it missed the measured anisotropy by up to 0.35 meV per magnetic atom. On eight of those in the DFT code, second variation missed by up to 0.13 meV, which was half of that crystal's measured value, and gave the wrong sign for one with a tiny anisotropy. r²SCAN has no unique form for spins that can tilt. On 60 random magnets with small cells, in the DFT code but with older PAW data and coarser k-meshes, the spin–orbit part in its multicollinear form, which we trust less, differed from the projected form's by a median of 21%, and had the other sign for 6. In the projected form, second variation came within 10% of self-consistent runs for 56 of the 58 of those that had both."}, "notes": ["Spin–orbit coupling is added to the collinear state by second variation. In r²SCAN the spin moments within atomic spheres are Mn ±4.15 μB. This calculation leaves out the U, so its moments and gap differ from the ground state's. Without spin–orbit coupling, and on a rough k-mesh, the gap is about 2.8 eV.", "None of the insulators with first-row d³ or high-spin d⁵ ions that we set against measurement had a measured anisotropy over 0.3 meV per magnetic atom. Where the calculated one was larger, PBE and r²SCAN have differed by as much as a factor of two or three.", "The anisotropy is for 0 K, and includes the dipolar energy. We haven't tested the orbital moments against measurements.", "The remaining notes are on the crystal's structure and ground state.", "In our tests on oxides, the gap in r²SCAN with a U missed measured ones by 0.5 eV on average, and was about as often too wide as too narrow.", "r²SCAN+U+rVV10 can choose the wrong magnetic order, or give one to a crystal that really has none."], "values": {"anisotropy_constant_MJ_per_m3": 0.41, "anisotropy_energy_meV_per_magnetic_atom": 0.43, "easy_axis": "[1 0 0.10]", "hard_axis": "[−0.02 0 1]", "direction_is_clear_of_the_known_error": true, "orbital_moments_μB": {"spins along [1 0 0.10]": {"Mn": 0.025}, "spins along b": {"Mn": 0.011}}}, "structure": {"cell": {"a": 8.906, "b": 8.717, "c": 4.28, "beta": 90.82}, "sites": [["Mn", "2a", 0, 0, 0], ["N", "4i", 0.2437, 0, 0.0027], ["H", "4i", 0.2883, 0, 0.785], ["H", "8j", 0.2117, 0.4068, 0.8854], ["I", "4h", 0, 0.239, 0.5]], "relaxed_in": "r²SCAN+U+rVV10 (U = 1.7 eV on Mn)", "starting_structure": "a guess, made by putting other elements into another crystal's structure, and relaxing or resizing it with learned potentials"}, "ground_state": {"method": "r²SCAN+U+rVV10", "program": "dft", "energy_above_hull_meV_per_atom": 0, "magnetic_order": "antiferromagnetic"}, "notes_on_the_results": {"notes": ["In the calculated order, spins are opposed in all of the Mn–Mn pairs at 4.28 Å. The real crystal's pattern can be another.", "The easiest direction is [1 0 0.10]. Spins along b cost 0.43 meV per magnetic atom more, and along [−0.02 0 1], the hardest, 0.53. The barrier between the first two is K = 0.41 MJ/m³.", "In meV per magnetic atom, the energy along b less that along [1 0 0.10] is made of +0.41 from spin–orbit coupling in second variation and +0.01 from the dipolar fields between the atoms (without a sample's shape). Half the change in each element's spin–orbit energy is Mn +0.20, N +0.00, H +0.00, I +0.20. That splits what two elements cause together equally between them, and would add up to the first part if second order were exact.", "Orbital moments are means over a site's atoms, projected on orthogonalised (Löwdin) atomic orbitals, in second variation, and positive where parallel to the atom's spin.", "The dipolar part is summed over the spin density of the run without spin–orbit coupling. It leaves out each atom's field on itself, taking an atom to be all the points that lie nearest to it. With touching spheres as the atoms, it would be −0.01 meV per magnetic atom, in place of +0.01.", "In its projected form, r²SCAN sees the spin density only along the direction that is being tested, so a tilt of the spins away from that direction has no exchange field.", "The finest k-mesh has 240 points, with a smearing of 0.05 eV. The directions are compared by their free energies at that smearing. The PAW data and the cutoff, of 561 eV, are the defaults of the DFT code.", "The remaining notes are on the crystal's structure and ground state.", "The crystal's relaxation began in space group C2 with 11 atoms in the primitive cell, and ended within 0.03 Å of the higher symmetry of space group C2/m."]}, "run_times": {"this_property": ["r²SCAN single point (22 atoms, 30 k-points, spin-polarised): 19 s on 4 vCPUs (Intel Xeon).", "NumPy and SciPy, dipolar sum over the spin density: 15 s on 4 vCPUs (Intel Xeon).", "r²SCAN single point with force-theorem magnetic anisotropy, continued from the converged state, 2 runs (22 atoms, 30 k-points, spin-polarised): 74 s and 2.9 min (240-point k-mesh for the non-self-consistent bands) on 4 vCPUs (Intel Xeon).", "Together these used 19 vCPU-minutes."]}}